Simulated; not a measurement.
{"formula": "SrCaPt4", "space_group": "F-43m", "property": "orbital make-up of the electronic states", "method": {"name": "r²SCAN, with Löwdin's projections of the states", "program": "our DFT code", "known_error": "In our tests on 61 crystals, our DFT code and VASP agreed within 0.05 eV on a centre and 1 point on a share nine times in ten, but another choice of orbitals often changes a share by 10 to 60% of itself, and typically moves a centre by 0.1 eV, or by 0.3 for an early metal's d and 0.7 for a metal's p."}, "notes": ["Our DFT code projects the states on free atoms' orbitals, made orthogonal by Löwdin's method, and our own script averages over energy, so counts and shares are approximate.", "A shell's centre is the mean energy of the middle 80% of its filled states, over all its element's atoms, and its marks are the means around their 10% and 90% points. Its count includes its share of the bonds, so a formally empty shell has one too.", "Energies are from the Fermi level, and states are counted down to −12 eV. A shell may have gaps between its marks, so its centre is a mean and needn't be a level. Weight in a distant band can pull a mark far out, and the centre too.", "Densities of states are of both spins, and are converged to about 5%, except beside narrow peaks and in dips. Those at the Fermi level are averaged over about 0.1 eV, so beside a steep edge they take in its tail.", "The rest of the states lies in shells that aren't named, such as most elements' outer s, or in no orbital, as between the atoms. Most metals' empty p shells aren't projected on, so their neighbours' counts and shares take in part of that weight.", "The empty d shells of Sr and Ca are projected on for the shares, and not for the counts.", "The d shells of Sr and Ca are wide enough to take in part of the neighbours' states, so their weight at the Fermi level can be too high.", "These states are calculated without spin–orbit coupling, which would split Pt 5d."], "structure": {"cell": {"a": 7.739}, "sites": [["Sr", "4a", 0, 0, 0], ["Ca", "4c", 0.25, 0.25, 0.25], ["Pt", "16e", 0.6248, 0.6248, 0.6248]], "relaxed_in": "r²SCAN", "starting_structure": "a calculated one from the Alexandria database"}, "values": {"filled_shells": {"Pt 5d": {"electrons_per_atom": 9.2, "centre_eV": -3.32, "lower_mark_eV": -5.3, "upper_mark_eV": -1.4}}, "states_at_the_fermi_level_per_eV_per_atom": 0.69, "mean_states_per_eV_per_atom_in_ranges_from_the_fermi_level": {"−1.5 to 0 eV": 0.53, "−0.3 to 0 eV": 0.49, "0 to 0.3 eV": 0.73, "0 to 1.5 eV": 0.45}, "shares_at_the_fermi_level_percent": {"Pt 5d": 58, "Sr 4d": 9, "Ca 3d": 6, "the rest": 28}, "states_at_the_fermi_level_per_eV_per_atom_of_its_element": {"Sr 4d": 0.35, "Ca 3d": 0.23, "Pt 5d": 0.6}}, "ground_state": {"method": "r²SCAN", "program": "our DFT code", "energy_above_hull_meV_per_atom": 9, "magnetic_order": "none"}, "notes_on_the_results": {"notes": ["Within 1.5 eV of the Fermi level the density of states, per eV and atom and averaged over about 0.1 eV, is highest (1.20) at −1.45 eV. Within 1.5 eV of the Fermi level it is lowest (0.21) at +0.65 eV."]}, "run_times": {"this_property": ["Our DFT code, r²SCAN single point with density of states, 2 runs (6 atoms, 8×8×8 k-mesh, 15×15×15 k-mesh for the density of states): 30 to 33 s each on 4 vCPUs (AMD EPYC).", "Of these, the runs added for the analysis of the shells (methods run: r²SCAN) used 2.0 vCPU-minutes.", "Of these, the runs added for the analysis of the Fermi level (methods run: r²SCAN) used 2.2 vCPU-minutes.", "A calculation may also rest on runs that weren't added for it."]}}